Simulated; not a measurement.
{"formula": "NpMoO4", "space_group": "Cmmm", "property": "Bader charges", "method": {"name": "r²SCAN+U (U = 1 eV on Np and 2.7 eV on Mo), with Bader's analysis of the density", "program": "our DFT code", "known_error": "In our tests on over 100 crystals, our DFT code's and VASP's mean charges of an element differed by 0.01 e in the median, and by about 0.3 e at most, in perchlorates, where our DFT code's match a calculation with all the electrons."}, "notes": ["A Bader charge is not an oxidation state: in a salt it's usually smaller, and in an alloy it also counts how the atoms share the space.", "Our own script averages the atoms' charges, and gives any maximum of the density on a bond between two like atoms of a non-metal or metalloid to those atoms.", "The values leave out spin–orbit coupling.", "The remaining notes are on the crystal's structure and ground state.", "The ground state's moments on neptunium are the spins alone, without the orbital moments that spin–orbit coupling brings. The real moments on neptunium, and their order, may be quite different, or they may vanish.", "The gap in r²SCAN+U may be too narrow, but a U on Mo or W can also open a gap in a crystal that is really a metal.", "r²SCAN+U can choose the wrong magnetic order, or give one to a crystal that really has none."], "caution": "The crystal's structure or ground state is in some doubt; see the notes after the results.", "structure": {"cell": {"a": 6.765, "b": 6.865, "c": 3.446}, "sites": [["Np", "2a", 0, 0, 0], ["Mo", "2c", 0.5, 0, 0.5], ["O", "4g", 0.3097, 0, 0], ["O", "4j", 0, 0.1959, 0.5]], "relaxed_in": "r²SCAN+U (U = 1 eV on Np and 2.7 eV on Mo)", "starting_structure": "a calculated one from the Alexandria database"}, "values": {"mean_charges_e": {"Np": 2.7, "Mo": 2.07, "O": -1.19}, "mean_basin_volumes_Å3": {"Np": 15.2, "Mo": 12.7, "O": 13.0}}, "ground_state": {"method": "r²SCAN+U", "program": "our DFT code", "energy_above_hull_meV_per_atom": 171, "magnetic_order": "ferromagnetic"}, "notes_on_the_results": {"notes": ["The remaining notes are on the crystal's structure and ground state.", "An order of the f orbitals shifts atoms by up to 0.09 Å, which is averaged out in the structure that is given.", "A U works against bonds between atoms of Mo or W, and favours moments in their place. In this crystal, atoms of Mo or W have moments, and their polyhedra share edges or faces. Not all such neighbours really bond. But if these do, their moments, their couplings and the gap may be false, and a form with shorter bonds may be more stable. An oxide may also seem much more stable than it is: of 36 with such moments, the U lowered the energy above the hull in 28, and by over 100 meV per atom in 11."]}, "run_times": {"this_property": ["Our DFT code, r²SCAN+U single point with Bader charges (6 atoms, 448 k-points, spin-polarised): 68 s on 4 vCPUs (Intel Xeon)."]}}